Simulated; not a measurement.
{"material": "amorphous SiO₂/largely crystalline HfO₂ with an oxide layer of 75% La and 25% Al", "family": "dipole layers between amorphous silica and largely crystalline hafnia", "design": {"dopant": "La", "codopant": "Al", "share": 25}, "added_cations_1e14_per_cm2": {"Al": 1.81, "La": 5.44}, "method": "Learned potentials made this structure. NEP89 quenched the two films, and PET-MAD relaxed them, and then, with every mass set to 25 u, melted the middle of the stack at 5000 K, held it at 3200 K for 4.5 ps, cooled it to 1400 K in 9 ps and then to 100 K, and relaxed it. r²SCAN at 500 eV (PAW, Γ point, dipole correction) then relaxed it for up to 12 steps, towards 0.12 eV/Å. Atoms tagged 0 stayed where the potentials put them, and those tagged 2 moved as one body. The undoped stacks' and crystalline oxides' values were calculated beforehand in the DFT code, with the same PAW files. A threshold shift is the vacuum step of a blank, which is the same stack with a layer of HfO₂, less this stack's.", "check_against_measurements": "This method missed its check: for six elements, differences between mean shifts were 0.32 V off, where 0.25 was allowed and predicting no change gives 0.44. That supports a large change's direction, and not its size. The other quantities are unchecked. Measured with Al alone, in other stacks: +40 mV for each 10¹⁴/cm² (Suarez-Segovia et al., IEEE Electron Device Letters), and +0.12 V for 0.56 nm of its oxide (Zheng et al., IEEE Transactions on Electron Devices, 2022).", "limits": "There is no silicon channel, gate metal or fixed charge, and the layer was put at the interface by hand. The potentials have no explicit long-range electrostatics. PET-MAD's energies favour large dipoles more than r²SCAN's do, so it probably exaggerates differences between layers. The slab's free faces can set its gap. The melt's height is fixed by an assumed volume for each oxide, which the added thickness mostly repeats.", "note": "This is one small glass. Its step scatters from glass to glass by 0.6 to 1.2 V, depending on the layer, so only the mean of many is a prediction. A state's shares are as the DFT code divides it among the atoms, and another division would give other shares.", "zero_of_the_shifts": "The blank only adds HfO₂ to HfO₂, which should shift nothing, yet its vacuum step lies 0.26 ± 0.05 V from that of the stack with no layer, for an unknown cause. So the zero of these shifts is unsure by about that much, and those from the blank were mostly more negative than the measured ones.", "threshold_shift_of_all_cells_V": {"mean": -0.486, "standard_error": 0.073, "cells": 128, "mean_from_the_stack_with_no_layer": -0.221}, "r2SCAN": {"vacuum_step_hafnia_less_silica_eV": -0.948, "slab_gap_eV": 4.047, "highest_filled_state_shares": {"O": 0.95, "Si": 0.03, "Hf": 0.0, "La": 0.01, "Al": 0.01}, "lowest_empty_state_shares": {"O": 0.42, "Si": 0.02, "Hf": 0.04, "La": 0.53, "Al": 0.0}, "threshold_shift_V": -0.068, "largest_force_left_eV_per_angstrom": 0.054, "dopants": {"Al": {"effective_coordination_number": 4.4, "oxygen_bond_angstrom": 1.811, "share_of_its_oxygens_on_Si": 0.44, "share_of_its_oxygens_on_Hf": 0.56}, "La": {"effective_coordination_number": 5.02, "oxygen_bond_angstrom": 2.409, "share_of_its_oxygens_on_Si": 0.29, "share_of_its_oxygens_on_Hf": 0.67}}, "Si_O_Si_bridges": 45, "oxygens_on_one_Si": 7, "O_O_bonds": 0}, "structure_from_the_learned_potentials": {"cell_angstrom": [10.5, 10.5, 29.0], "elements": "O Si O O O Si Si Si Si O O Si O O O O Si O O O O O O Si O Si O O O O O Si O O O O Si O O Si O O Si O Si Si O O O Si Si Si Si O Si Si O Si O O O Si Si O O O O O O O O O O Hf O O O Hf Hf Hf O O O Hf O O O O Hf Hf Hf Hf O Hf Hf O O O O O Hf Hf O O O Hf Hf Hf O O O O O O O Hf O O O O O O O Hf O O Hf Hf Hf O O Hf O O O O Hf O O O O O O Hf O O O La Al O O O Al O O La La O La La La O O O", "tags": "10011101111111000001100011010111011110101011100001010001110100000111000122221112212121111111212211222121222122221112111221121212211122112211221211111111111111111111", "positions_angstrom": [[4.846, 9.605, 11.902], [4.524, 10.298, 5.694], [1.972, 4.996, 6.24], [3.314, 10.309, 9.886], [1.655, 4.156, 10.229], [5.871, 3.077, 13.919], [3.104, 3.962, 6.81], [9.792, 6.104, 11.666], [6.027, 9.456, 10.792], [0.998, 8.21, 10.314], [8.426, 6.452, 12.482], [1.236, 1.109, 12.755], [0.99, 2.721, 12.456], [7.254, 3.059, 10.289], [4.598, 0.019, 7.332], [3.506, 0.895, 5.03], [0.924, 6.164, 6.705], [7.426, 4.479, 6.087], [9.435, 8.549, 8.404], [10.336, 2.334, 10.136], [7.052, 8.286, 11.218], [1.912, 10.171, 6.635], [0.801, 6.593, 8.274], [9.848, 1.529, 6.038], [9.649, 4.939, 15.379], [7.049, 6.68, 11.586], [3.828, 8.836, 5.47], [8.578, 1.535, 11.919], [4.62, 3.964, 6.143], [4.602, 4.048, 13.602], [4.217, 4.469, 10.852], [10.479, 7.579, 9.269], [3.237, 8.404, 7.988], [6.56, 0.483, 10.645], [5.453, 2.147, 15.188], [2.759, 6.48, 10.246], [3.306, 9.988, 11.506], [7.57, 10.186, 7.287], [6.186, 2.158, 12.619], [2.565, 8.672, 6.514], [2.776, 0.759, 12.392], [9.697, 3.078, 6.444], [7.064, 1.849, 11.32], [5.83, 6.311, 12.536], [2.018, 7.274, 11.52], [2.15, 1.126, 5.913], [9.974, 0.565, 7.351], [9.91, 5.659, 6.321], [6.497, 2.114, 6.674], [3.054, 4.932, 9.848], [7.138, 0.727, 6.103], [9.692, 1.01, 10.805], [8.919, 4.444, 6.793], [8.658, 4.427, 8.411], [4.135, 9.626, 8.616], [7.296, 4.396, 9.347], [5.463, 9.035, 9.334], [0.52, 3.469, 11.062], [6.092, 4.233, 8.289], [2.479, 8.759, 12.124], [2.488, 2.455, 6.809], [8.942, 10.105, 8.169], [6.124, 3.7, 6.746], [1.508, 7.546, 6.031], [8.492, 1.073, 5.258], [7.066, 5.696, 10.28], [8.931, 0.171, 9.688], [9.527, 6.589, 10.156], [3.309, 4.565, 8.275], [6.03, 0.002, 5.158], [0.724, 1.404, 5.181], [7.211, 3.915, 14.336], [3.569, 2.794, 22.152], [5.319, 3.911, 22.433], [0.072, 5.321, 21.951], [5.313, 5.282, 23.902], [1.834, 6.666, 19.991], [6.953, 0.533, 19.969], [7.165, 5.583, 19.702], [7.072, 1.328, 23.542], [7.07, 0.071, 21.96], [5.199, 1.489, 20.351], [1.818, 0.032, 23.914], [1.862, 2.786, 18.631], [7.067, 8.045, 22.143], [5.291, 9.432, 20.274], [1.8, 9.4, 20.274], [0.425, 1.371, 18.1], [1.89, 8.139, 18.474], [3.528, 0.279, 19.899], [0.06, 5.517, 19.801], [0.703, 5.161, 16.54], [3.558, 5.322, 21.951], [8.642, 2.897, 18.21], [8.823, 3.91, 22.436], [8.816, 5.284, 23.903], [6.59, 2.045, 18.335], [5.488, 4.153, 20.234], [8.825, 0.032, 23.912], [5.32, 0.032, 23.916], [5.317, 9.162, 22.443], [3.639, 5.626, 19.801], [3.566, 0.07, 21.959], [1.734, 3.393, 16.608], [0.072, 2.795, 22.154], [3.563, 6.573, 23.536], [1.82, 3.912, 22.439], [0.097, 0.274, 19.854], [0.071, 0.072, 21.955], [0.066, 8.046, 22.146], [5.323, 2.475, 23.962], [1.812, 7.725, 23.966], [8.767, 4.215, 20.255], [1.802, 8.637, 16.414], [3.592, 6.95, 18.13], [3.571, 1.325, 23.542], [3.519, 9.468, 18.387], [6.931, 9.758, 18.416], [8.912, 6.773, 19.767], [1.822, 2.474, 23.97], [5.317, 7.722, 23.964], [5.158, 5.962, 15.732], [0.39, 6.596, 17.92], [7.064, 6.575, 23.532], [8.731, 1.996, 16.367], [7.062, 5.321, 21.947], [5.22, 8.257, 18.439], [8.818, 9.163, 22.439], [0.072, 1.323, 23.543], [1.797, 1.429, 20.193], [8.796, 1.471, 19.674], [8.602, 8.463, 18.498], [7.074, 2.796, 22.149], [8.813, 7.724, 23.963], [7.053, 7.145, 18.056], [1.792, 4.141, 20.208], [1.815, 9.163, 22.44], [3.565, 8.045, 22.152], [7.488, 4.566, 17.916], [10.451, 4.065, 18.284], [1.816, 5.283, 23.913], [8.821, 2.475, 23.969], [8.735, 9.517, 20.285], [0.066, 6.576, 23.536], [5.342, 8.868, 16.409], [5.381, 6.693, 19.911], [0.043, 9.25, 18.464], [9.357, 3.01, 14.253], [4.366, 5.344, 12.367], [0.309, 0.271, 11.695], [8.662, 9.191, 16.538], [0.618, 0.976, 14.228], [5.048, 2.792, 19.101], [2.303, 5.787, 15.607], [0.656, 6.651, 12.29], [3.885, 4.052, 15.994], [7.301, 5.998, 15.867], [9.874, 4.453, 11.698], [0.203, 10.326, 16.266], [3.53, 7.635, 15.071], [6.611, 0.308, 16.36], [3.654, 1.741, 18.376], [3.089, 6.486, 12.754], [3.792, 4.138, 18.418]]}, "structure_after_r2SCAN": {"cell_angstrom": [10.5, 10.5, 29.0], "elements": "O Si O O O Si Si Si Si O O Si O O O O Si O O O O O O Si O Si O O O O O Si O O O O Si O O Si O O Si O Si Si O O O Si Si Si Si O Si Si O Si O O O Si Si O O O O O O O O O O Hf O O O Hf Hf Hf O O O Hf O O O O Hf Hf Hf Hf O Hf Hf O O O O O Hf Hf O O O Hf Hf Hf O O O O O O O Hf O O O O O O O Hf O O Hf Hf Hf O O Hf O O O O Hf O O O O O O Hf O O O La Al O O O Al O O La La O La La La O O O", "tags": "10011101111111000001100011010111011110101011100001010001110100000111000122221112212121111111212211222121222122221112111221121212211122112211221211111111111111111111", "positions_angstrom": [[4.935, 9.622, 11.866], [4.524, 10.298, 5.694], [1.972, 4.996, 6.24], [3.366, 10.348, 9.883], [1.711, 4.288, 10.259], [5.73, 2.936, 13.684], [3.104, 3.962, 6.81], [9.837, 6.144, 11.675], [6.068, 9.411, 10.714], [1.017, 8.264, 10.266], [8.472, 6.497, 12.486], [1.324, 1.15, 12.654], [1.115, 2.762, 12.378], [7.284, 3.017, 10.245], [4.598, 0.019, 7.332], [3.506, 0.895, 5.03], [0.924, 6.164, 6.705], [7.426, 4.479, 6.087], [9.435, 8.549, 8.404], [10.353, 2.449, 10.095], [7.096, 8.257, 11.165], [1.912, 10.171, 6.635], [0.801, 6.593, 8.274], [9.848, 1.529, 6.038], [9.327, 4.981, 15.018], [7.104, 6.67, 11.582], [3.828, 8.836, 5.47], [8.609, 1.498, 11.849], [4.62, 3.964, 6.143], [4.502, 3.914, 13.28], [4.345, 4.617, 10.707], [10.486, 7.595, 9.255], [3.237, 8.404, 7.988], [6.637, 0.407, 10.463], [5.197, 2.056, 14.93], [2.799, 6.594, 10.12], [3.393, 10.016, 11.497], [7.57, 10.186, 7.287], [6.114, 1.937, 12.454], [2.565, 8.672, 6.514], [2.882, 0.782, 12.394], [9.697, 3.078, 6.444], [7.088, 1.757, 11.207], [5.907, 6.314, 12.581], [2.05, 7.326, 11.417], [2.15, 1.126, 5.913], [9.974, 0.565, 7.351], [9.91, 5.659, 6.321], [6.497, 2.114, 6.674], [3.103, 5.035, 9.803], [7.138, 0.727, 6.103], [9.769, 1.081, 10.725], [8.919, 4.444, 6.793], [8.658, 4.427, 8.411], [4.135, 9.626, 8.616], [7.301, 4.375, 9.342], [5.439, 8.949, 9.303], [0.58, 3.546, 11.041], [6.092, 4.233, 8.289], [2.541, 8.785, 12.079], [2.488, 2.455, 6.809], [8.942, 10.105, 8.169], [6.124, 3.7, 6.746], [1.508, 7.546, 6.031], [8.492, 1.073, 5.258], [7.11, 5.654, 10.31], [8.998, 0.206, 9.659], [9.556, 6.609, 10.161], [3.309, 4.565, 8.275], [6.03, 0.002, 5.158], [0.724, 1.404, 5.181], [7.061, 3.785, 14.044], [3.189, 2.718, 21.704], [4.939, 3.834, 21.986], [-0.308, 5.244, 21.504], [4.932, 5.205, 23.454], [1.464, 6.583, 19.575], [6.574, 0.451, 19.529], [6.783, 5.479, 19.254], [6.692, 1.251, 23.095], [6.689, -0.005, 21.513], [4.812, 1.411, 19.907], [1.438, -0.045, 23.467], [1.467, 2.703, 18.192], [6.686, 7.968, 21.696], [4.931, 9.356, 19.84], [1.427, 9.332, 19.843], [0.006, 1.31, 17.685], [1.518, 8.073, 18.102], [3.15, 0.214, 19.457], [-0.326, 5.45, 19.393], [0.347, 5.16, 16.191], [3.177, 5.245, 21.504], [8.286, 2.8, 17.826], [8.442, 3.833, 21.988], [8.435, 5.208, 23.455], [6.252, 1.952, 17.933], [5.091, 4.061, 19.769], [8.444, -0.044, 23.465], [4.939, -0.044, 23.468], [4.936, 9.086, 21.995], [3.26, 5.525, 19.346], [3.186, -0.006, 21.511], [1.253, 3.313, 16.148], [-0.309, 2.718, 21.706], [3.182, 6.496, 23.089], [1.439, 3.836, 21.992], [-0.297, 0.21, 19.425], [-0.31, -0.004, 21.507], [-0.315, 7.97, 21.699], [4.943, 2.398, 23.515], [1.431, 7.648, 23.519], [8.383, 4.115, 19.817], [1.408, 8.551, 16.055], [3.213, 6.88, 17.702], [3.19, 1.249, 23.095], [3.166, 9.384, 17.97], [6.588, 9.645, 17.993], [8.514, 6.678, 19.387], [1.442, 2.398, 23.522], [4.937, 7.646, 23.517], [4.792, 5.778, 15.348], [-0.049, 6.586, 17.555], [6.684, 6.499, 23.084], [8.407, 1.834, 15.98], [6.682, 5.244, 21.5], [4.869, 8.162, 18.059], [8.437, 9.086, 21.991], [-0.309, 1.247, 23.095], [1.418, 1.36, 19.749], [8.421, 1.394, 19.3], [8.251, 8.33, 18.09], [6.693, 2.719, 21.701], [8.432, 7.648, 23.516], [6.685, 7.03, 17.654], [1.431, 4.066, 19.76], [1.435, 9.086, 21.992], [3.184, 7.969, 21.705], [7.156, 4.463, 17.484], [10.085, 4.013, 17.886], [1.436, 5.206, 23.466], [8.44, 2.399, 23.522], [8.362, 9.427, 19.85], [-0.315, 6.5, 23.089], [5.024, 8.721, 16.01], [4.998, 6.6, 19.489], [-0.336, 9.187, 18.056], [9.253, 2.932, 14.085], [4.434, 5.375, 12.274], [0.45, 0.351, 11.524], [8.287, 8.991, 16.102], [0.63, 0.961, 14.072], [4.676, 2.694, 18.639], [1.94, 5.695, 15.229], [0.695, 6.749, 12.25], [3.453, 3.89, 15.521], [6.943, 5.946, 15.399], [9.931, 4.498, 11.713], [-0.182, 10.165, 15.876], [3.216, 7.566, 14.842], [6.34, 0.138, 15.904], [3.268, 1.664, 17.928], [3.114, 6.473, 12.582], [3.404, 4.053, 17.936]]}, "run_times": ["melt and quench of 2 cells with the learned potential PET-MAD, 64 runs (164 atoms): 2,437 to 4,564 s each on 4 vCPUs (AMD EPYC, Intel Xeon).", "r²SCAN relaxation, 128 runs (164 atoms): 139 to 1,220 s each on 16 vCPUs (AMD EPYC, Intel Xeon).", "HSE06 single point, 4 runs (164 atoms): 522 to 1,167 s each on 16 vCPUs (AMD EPYC, Intel Xeon)."]}